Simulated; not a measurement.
{"formula": "SrWON2", "space_group": "Pmc2_1", "property": "lattice thermal conductivity", "of": {"temperature_K": 300}, "method": {"name": "harmonic phonons by finite displacements in r²SCAN", "program": "Our DFT code for the forces and phonopy 4.13 for the interpolation, with our own scripts for the force constants and sums", "known_error": "In our tests of r²SCAN, 11 of 136 crystals with a measured structure had an imaginary mode, and in 7 crystals whose lowest mode was at 20i to 73i cm⁻¹, VASP's lay within 9 cm⁻¹ of it."}, "notes": ["The values leave out spin–orbit coupling."], "caution": "Some of these results are doubtful; see the notes after them.", "values": {"conductivity_W_per_m_K": null}, "structure": {"cell": {"a": 3.885, "b": 5.75, "c": 5.808}, "sites": [["Sr", "2a", 0, 0.2293, 0], ["W", "2b", 0.5, 0.2732, 0.4899], ["O", "2b", 0.5, -0.0063, 0.3125], ["N", "2a", 0, 0.2454, 0.5448], ["N", "2b", 0.5, 0.5124, 0.7653]], "relaxed_in": "r²SCAN", "starting_structure": "a calculated one from the Open Quantum Materials Database"}, "ground_state": {"method": "r²SCAN", "program": "our DFT code", "energy_above_hull_meV_per_atom": 30, "magnetic_order": "none"}, "notes_on_the_results": {"notes": ["No conductivity was calculated, since the Boltzmann equation needs every phonon to be real.", "There are imaginary modes at 4 of the 8 wavevectors that were calculated. The lowest calculated mode is 242i cm⁻¹ at Γ. It has 46% of its kinetic energy on N, 28% on O and 25% on W, and moves the atoms mostly along a. N moves furthest. So the crystal would distort at 0 K, unless zero-point motion prevents it. Heat can make such a structure stable, which harmonic phonons can't show.", "The remaining notes are on the crystal's structure and ground state.", "The crystal lies 30 meV per atom above another structure of this formula, one from OQMD in space group P1.", "At its size, the gap in r²SCAN is typically 20 to 40% too narrow, by our tests, and can be under half the real one."]}, "run_times": {"this_property": ["Our DFT code, r²SCAN single point (10 atoms, 384 k-points): 20 s on 4 vCPUs (Intel Xeon).", "Our DFT code, r²SCAN single point, 82 runs: from 11 s (10 atoms, 384 k-points) to 54 s (20 atoms, 192 k-points) on 16 vCPUs (Intel Xeon), summing to 36 min.", "Our DFT code, r²SCAN DFPT permittivity and Born charges with their ground state (10 atoms, 160 k-points, further k-points of its own for the field's response): 32 s on 16 vCPUs (Intel Xeon).", "phonopy, phonon spectrum and thermal properties from given force constants (10 atoms): 3 s on 4 vCPUs (AMD EPYC).", "phonopy, phonon density of states from given force constants (10 atoms): 2 s on 4 vCPUs (AMD EPYC).", "Together these used 9.7 vCPU-hours."]}}